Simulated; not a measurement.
{"series": "ZrO2 with 1 Y on cation sites, 1 X on cation sites and 1 anion vacancy, in a cell of 32 formula units, stress-free", "what_changes": "the element X", "about": "These values are gathered from the members' own records, and the series may have further members that aren't given here. A pair of members is compared in the methods that have both. The methods disagree on it if two put it in opposite orders, each by more than any stated margin, and it's otherwise too close to tell if one is within that margin. Signs are counted likewise. A percentage is null where the mean size is within the margin. Agreement between methods doesn't show that they're right.", "quantities": [{"quantity": "the monoclinic (P2₁/c) phase's energy over the polar phase's, in meV per formula unit", "methods_and_checks": ["DFT, from structures that the learned potential PET-MAD proposed. Each semilocal functional has its own relaxations, and any other method is a single point on those of r²SCAN+rVV10. The nearest checks against measurements follow, for r²SCAN+rVV10. The tetragonal phase's energy over the monoclinic's at 0 K, against the heats of that change in hot HfO2 and ZrO2: 28% too high on 2 values (mark 30%); the change is 98% off. This missed our marks. Whether the dopants with which one lab found a high remanent polarisation (Y, La, Sr, Ba, Nd, Sm and Er) favour polar over monoclinic HfO2, at 6.25%, more than those with a low one (Al, Ga, In, Mg, Co and Ni): 42 of 42 pairs go the right way. This met our marks. The order within either group wasn't tested. Which way HfO2's phases move with more Y, Sr, Ba, Mg or Ce, against experiment: 5 of 6 go the right way. This met our marks. The wrong one is Mg's."], "members": [{"member": "Gd", "r²SCAN+rVV10": -22.4, "r²SCAN": -39.6, "PBEsol": -41.4, "LDA": -26.8, "HSE06": -53.5}, {"member": "Ga", "r²SCAN+rVV10": -27.9, "r²SCAN": -44.0, "PBEsol": -45.8, "LDA": -31.7, "HSE06": -56.8}, {"member": "Sc", "r²SCAN+rVV10": -31.3, "r²SCAN": -46.3, "PBEsol": -48.2, "LDA": -35.5, "HSE06": -58.4}], "agreement": {"margin": 2.0, "all methods": {"on_each_member's_sign": {"agree": 3, "disagree": 0}, "on_each_pair's_order": {"agree": 2, "disagree": 0, "too_close_to_tell": 1}}, "r²SCAN against r²SCAN+rVV10": {"on_each_member's_sign": {"agree": 3, "disagree": 0}, "on_each_pair's_order": {"agree": 3, "disagree": 0}, "mean_difference": -16.1, "mean_absolute_difference_as_percent_of_the_mean_size": 59.2, "mean_absolute_difference_in_changes_between_members_as_percent_of_their_mean_size": 24.7}, "PBEsol against r²SCAN+rVV10": {"on_each_member's_sign": {"agree": 3, "disagree": 0}, "on_each_pair's_order": {"agree": 3, "disagree": 0}, "mean_difference": -17.9, "mean_absolute_difference_as_percent_of_the_mean_size": 65.9, "mean_absolute_difference_in_changes_between_members_as_percent_of_their_mean_size": 23.6}, "LDA against r²SCAN+rVV10": {"on_each_member's_sign": {"agree": 3, "disagree": 0}, "on_each_pair's_order": {"agree": 3, "disagree": 0}, "mean_difference": -4.13, "mean_absolute_difference_as_percent_of_the_mean_size": 15.2, "mean_absolute_difference_in_changes_between_members_as_percent_of_their_mean_size": 6.7}, "HSE06 against r²SCAN+rVV10": {"on_each_member's_sign": {"agree": 3, "disagree": 0}, "on_each_pair's_order": {"agree": 2, "disagree": 0, "too_close_to_tell": 1}, "mean_difference": -29.0, "mean_absolute_difference_as_percent_of_the_mean_size": 106.7, "mean_absolute_difference_in_changes_between_members_as_percent_of_their_mean_size": 44.9}}}, {"quantity": "the tetragonal (P4₂/nmc) phase's energy over the polar phase's, in meV per formula unit", "methods_and_checks": ["DFT, from structures that the learned potential PET-MAD proposed. Each semilocal functional has its own relaxations, and any other method is a single point on those of r²SCAN+rVV10. The nearest checks against measurements follow, for r²SCAN+rVV10. The tetragonal phase's energy over the monoclinic's at 0 K, against the heats of that change in hot HfO2 and ZrO2: 28% too high on 2 values (mark 30%); the change is 98% off. This missed our marks. Whether the dopants with which one lab found a high remanent polarisation (Y, La, Sr, Ba, Nd, Sm and Er) favour polar over monoclinic HfO2, at 6.25%, more than those with a low one (Al, Ga, In, Mg, Co and Ni): 42 of 42 pairs go the right way. This met our marks. The order within either group wasn't tested. Which way HfO2's phases move with more Y, Sr, Ba, Mg or Ce, against experiment: 5 of 6 go the right way. This met our marks. The wrong one is Mg's."], "members": [{"member": "Gd", "r²SCAN+rVV10": -2.0, "r²SCAN": 4.4, "PBEsol": -2.0, "LDA": -22.2, "HSE06": 4.9}, {"member": "Ga", "r²SCAN+rVV10": -7.0, "r²SCAN": -2.1, "PBEsol": -5.4, "LDA": -22.1, "HSE06": -0.3}, {"member": "Sc", "r²SCAN+rVV10": 0.9, "r²SCAN": 7.2, "PBEsol": 2.1, "LDA": -17.4, "HSE06": 8.2}], "agreement": {"margin": 2.0, "all methods": {"on_each_member's_sign": {"agree": 0, "disagree": 2, "too_close_to_tell": 1}, "on_each_pair's_order": {"agree": 2, "disagree": 0, "too_close_to_tell": 1}}, "r²SCAN against r²SCAN+rVV10": {"on_each_member's_sign": {"agree": 1, "disagree": 0, "too_close_to_tell": 2}, "on_each_pair's_order": {"agree": 3, "disagree": 0}, "mean_difference": 5.87, "mean_absolute_difference_as_percent_of_the_mean_size": 177.8, "mean_absolute_difference_in_changes_between_members_as_percent_of_their_mean_size": 19.0}, "PBEsol against r²SCAN+rVV10": {"on_each_member's_sign": {"agree": 1, "disagree": 0, "too_close_to_tell": 2}, "on_each_pair's_order": {"agree": 3, "disagree": 0}, "mean_difference": 0.933, "mean_absolute_difference_as_percent_of_the_mean_size": 28.3, "mean_absolute_difference_in_changes_between_members_as_percent_of_their_mean_size": 20.3}, "LDA against r²SCAN+rVV10": {"on_each_member's_sign": {"agree": 1, "disagree": 0, "too_close_to_tell": 2}, "on_each_pair's_order": {"agree": 2, "disagree": 0, "too_close_to_tell": 1}, "mean_difference": -17.9, "mean_absolute_difference_as_percent_of_the_mean_size": 541.4, "mean_absolute_difference_in_changes_between_members_as_percent_of_their_mean_size": 64.6}, "HSE06 against r²SCAN+rVV10": {"on_each_member's_sign": {"agree": 0, "disagree": 0, "too_close_to_tell": 3}, "on_each_pair's_order": {"agree": 3, "disagree": 0}, "mean_difference": 6.97, "mean_absolute_difference_as_percent_of_the_mean_size": 211.1, "mean_absolute_difference_in_changes_between_members_as_percent_of_their_mean_size": 7.6}}}, {"quantity": "the polar phase's gap, in eV", "methods_and_checks": ["DFT, from structures that the learned potential PET-MAD proposed. Each semilocal functional has its own relaxations, and any other method is a single point on those of r²SCAN+rVV10. The gap counts a defect's level. The nearest checks against measurements follow. The HSE06 gap, against a film of Hf0.5Zr0.5O2: 6% too high on 1 value (mark 10%). This met our marks."], "members": [{"member": "Gd", "r²SCAN+rVV10": 3.71, "r²SCAN": 3.77, "PBEsol": 3.32, "LDA": 3.29, "HSE06": 4.8}, {"member": "Ga", "r²SCAN+rVV10": 3.98, "r²SCAN": 4.01, "PBEsol": 3.54, "LDA": 3.55, "HSE06": 5.09}, {"member": "Sc", "r²SCAN+rVV10": 3.8, "r²SCAN": 3.87, "PBEsol": 3.42, "LDA": 3.38, "HSE06": 4.94}], "agreement": {"margin": 0.03, "all methods": {"on_each_member's_sign": {"agree": 3, "disagree": 0}, "on_each_pair's_order": {"agree": 3, "disagree": 0}}, "r²SCAN against r²SCAN+rVV10": {"on_each_member's_sign": {"agree": 3, "disagree": 0}, "on_each_pair's_order": {"agree": 3, "disagree": 0}, "mean_difference": 0.0533, "mean_absolute_difference_as_percent_of_the_mean_size": 1.4, "mean_absolute_difference_in_changes_between_members_as_percent_of_their_mean_size": 14.8}, "PBEsol against r²SCAN+rVV10": {"on_each_member's_sign": {"agree": 3, "disagree": 0}, "on_each_pair's_order": {"agree": 3, "disagree": 0}, "mean_difference": -0.403, "mean_absolute_difference_as_percent_of_the_mean_size": 10.5, "mean_absolute_difference_in_changes_between_members_as_percent_of_their_mean_size": 22.2}, "LDA against r²SCAN+rVV10": {"on_each_member's_sign": {"agree": 3, "disagree": 0}, "on_each_pair's_order": {"agree": 3, "disagree": 0}, "mean_difference": -0.423, "mean_absolute_difference_as_percent_of_the_mean_size": 11.1, "mean_absolute_difference_in_changes_between_members_as_percent_of_their_mean_size": 3.7}, "HSE06 against r²SCAN+rVV10": {"on_each_member's_sign": {"agree": 3, "disagree": 0}, "on_each_pair's_order": {"agree": 3, "disagree": 0}, "mean_difference": 1.11, "mean_absolute_difference_as_percent_of_the_mean_size": 29.1, "mean_absolute_difference_in_changes_between_members_as_percent_of_their_mean_size": 18.5}}}, {"quantity": "the barrier to uniform reversal by the tetragonal structure, in meV per formula unit", "methods_and_checks": ["DFT, from structures that the learned potential PET-MAD proposed. Each semilocal functional has its own relaxations, and any other method is a single point on those of r²SCAN+rVV10. A barrier is its top over the starting state, so it leaves out the larger climb from any lower structure on the way. Barriers have no measured values. The nearest checks against measurements follow, for r²SCAN+rVV10. The steepest slope of a uniform reversal's energy against its polarisation, on the route where it's least, against the coercive fields along c of (111) HfO2 films with Ce, Y or Zr: 7.7 times as large on 5 values (mark 50%). This missed our marks. Films switch by nuclei and moving walls."], "members": [{"member": "Gd", "r²SCAN+rVV10": 32.8, "r²SCAN": 32.6, "PBEsol": 31.7, "LDA": 27.8, "HSE06": 32.3}, {"member": "Ga", "note": "Its own record lists a doubt. In PBEsol the band by the tetragonal structure settled on another way than in r²SCAN+rVV10, so its top (25.7 meV per formula unit) isn't counted as this route's barrier. In LDA the band by the tetragonal structure settled on another way than in r²SCAN+rVV10, so its top (22.2 meV per formula unit) isn't counted as this route's barrier.", "r²SCAN+rVV10": 23.9, "r²SCAN": 23.7, "HSE06": 23.9}, {"member": "Sc", "r²SCAN+rVV10": 31.2, "r²SCAN": 31.4, "PBEsol": 31.0, "LDA": 26.8, "HSE06": 31.5}], "agreement": {"margin": 2.0, "all methods": {"on_each_member's_sign": {"agree": 3, "disagree": 0}, "on_each_pair's_order": {"agree": 2, "disagree": 0, "too_close_to_tell": 1}}, "r²SCAN against r²SCAN+rVV10": {"on_each_member's_sign": {"agree": 3, "disagree": 0}, "on_each_pair's_order": {"agree": 2, "disagree": 0, "too_close_to_tell": 1}, "mean_difference": -0.0667, "mean_absolute_difference_as_percent_of_the_mean_size": 0.7, "mean_absolute_difference_in_changes_between_members_as_percent_of_their_mean_size": 4.5}, "HSE06 against r²SCAN+rVV10": {"on_each_member's_sign": {"agree": 3, "disagree": 0}, "on_each_pair's_order": {"agree": 2, "disagree": 0, "too_close_to_tell": 1}, "mean_difference": -0.0667, "mean_absolute_difference_as_percent_of_the_mean_size": 0.9, "mean_absolute_difference_in_changes_between_members_as_percent_of_their_mean_size": 9.0}, "PBEsol against r²SCAN+rVV10": {"on_each_member's_sign": {"agree": 2, "disagree": 0}, "on_each_pair's_order": {"agree": 0, "disagree": 0, "too_close_to_tell": 1}, "mean_difference": -0.65, "mean_absolute_difference_as_percent_of_the_mean_size": 2.0, "mean_absolute_difference_in_changes_between_members_as_percent_of_their_mean_size": null}, "LDA against r²SCAN+rVV10": {"on_each_member's_sign": {"agree": 2, "disagree": 0}, "on_each_pair's_order": {"agree": 0, "disagree": 0, "too_close_to_tell": 1}, "mean_difference": -4.7, "mean_absolute_difference_as_percent_of_the_mean_size": 14.7, "mean_absolute_difference_in_changes_between_members_as_percent_of_their_mean_size": null}}}, {"quantity": "the barrier to uniform reversal across the cation planes, in meV per formula unit", "methods_and_checks": ["DFT, from structures that the learned potential PET-MAD proposed. Each semilocal functional has its own relaxations, and any other method is a single point on those of r²SCAN+rVV10. A barrier is its top over the starting state, so it leaves out the larger climb from any lower structure on the way. Barriers have no measured values. The nearest checks against measurements follow, for r²SCAN+rVV10. The steepest slope of a uniform reversal's energy against its polarisation, on the route where it's least, against the coercive fields along c of (111) HfO2 films with Ce, Y or Zr: 7.7 times as large on 5 values (mark 50%). This missed our marks. Films switch by nuclei and moving walls."], "members": [{"member": "Gd", "r²SCAN+rVV10": 130.6, "r²SCAN": 142.1, "PBEsol": 134.1, "LDA": 132.1, "HSE06": 161.7}, {"member": "Ga", "r²SCAN+rVV10": 118.8, "r²SCAN": 131.2, "PBEsol": 121.9, "LDA": 118.3, "HSE06": 150.5}, {"member": "Sc", "r²SCAN+rVV10": 133.0, "r²SCAN": 143.9, "PBEsol": 135.7, "LDA": 133.7, "HSE06": 163.5}], "agreement": {"margin": 2.0, "all methods": {"on_each_member's_sign": {"agree": 3, "disagree": 0}, "on_each_pair's_order": {"agree": 2, "disagree": 0, "too_close_to_tell": 1}}, "r²SCAN against r²SCAN+rVV10": {"on_each_member's_sign": {"agree": 3, "disagree": 0}, "on_each_pair's_order": {"agree": 2, "disagree": 0, "too_close_to_tell": 1}, "mean_difference": 11.6, "mean_absolute_difference_as_percent_of_the_mean_size": 9.1, "mean_absolute_difference_in_changes_between_members_as_percent_of_their_mean_size": 10.6}, "PBEsol against r²SCAN+rVV10": {"on_each_member's_sign": {"agree": 3, "disagree": 0}, "on_each_pair's_order": {"agree": 2, "disagree": 0, "too_close_to_tell": 1}, "mean_difference": 3.1, "mean_absolute_difference_as_percent_of_the_mean_size": 2.4, "mean_absolute_difference_in_changes_between_members_as_percent_of_their_mean_size": 5.6}, "LDA against r²SCAN+rVV10": {"on_each_member's_sign": {"agree": 3, "disagree": 0}, "on_each_pair's_order": {"agree": 2, "disagree": 0, "too_close_to_tell": 1}, "mean_difference": 0.567, "mean_absolute_difference_as_percent_of_the_mean_size": 0.7, "mean_absolute_difference_in_changes_between_members_as_percent_of_their_mean_size": 14.1}, "HSE06 against r²SCAN+rVV10": {"on_each_member's_sign": {"agree": 3, "disagree": 0}, "on_each_pair's_order": {"agree": 2, "disagree": 0, "too_close_to_tell": 1}, "mean_difference": 31.1, "mean_absolute_difference_as_percent_of_the_mean_size": 24.4, "mean_absolute_difference_in_changes_between_members_as_percent_of_their_mean_size": 8.5}}}, {"quantity": "the barrier on the lowest free path found, in meV per formula unit", "methods_and_checks": ["DFT, from structures that the learned potential PET-MAD proposed. Each semilocal functional has its own relaxations, and any other method is a single point on those of r²SCAN+rVV10. A barrier is its top over the starting state, so it leaves out the larger climb from any lower structure on the way. On a free path the rows of atoms needn't reverse in step, so its barrier depends on the cell's size. The main method is r²SCAN+rVV10. The other methods have only the saddle that is highest in the main one. Barriers have no measured values. The nearest checks against measurements follow, for r²SCAN+rVV10. The steepest slope of a uniform reversal's energy against its polarisation, on the route where it's least, against the coercive fields along c of (111) HfO2 films with Ce, Y or Zr: 7.7 times as large on 5 values (mark 50%). This missed our marks. Films switch by nuclei and moving walls."], "members": [{"member": "Gd", "r²SCAN+rVV10": 28.9, "r²SCAN": 28.5, "PBEsol": 28.4, "LDA": 25.0, "HSE06": 27.9}, {"member": "Ga", "note": "Its rows are in step at its top.", "r²SCAN+rVV10": 23.1, "r²SCAN": 22.9, "PBEsol": 23.4, "LDA": 20.7, "HSE06": 23.0}, {"member": "Sc", "r²SCAN+rVV10": 27.6, "r²SCAN": 28.2, "PBEsol": 27.3, "LDA": 22.9, "HSE06": 27.9}], "agreement": {"margin": 2.0, "all methods": {"on_each_member's_sign": {"agree": 3, "disagree": 0}, "on_each_pair's_order": {"agree": 2, "disagree": 0, "too_close_to_tell": 1}}, "r²SCAN against r²SCAN+rVV10": {"on_each_member's_sign": {"agree": 3, "disagree": 0}, "on_each_pair's_order": {"agree": 2, "disagree": 0, "too_close_to_tell": 1}, "mean_difference": 0.0, "mean_absolute_difference_as_percent_of_the_mean_size": 1.5, "mean_absolute_difference_in_changes_between_members_as_percent_of_their_mean_size": 17.2}, "PBEsol against r²SCAN+rVV10": {"on_each_member's_sign": {"agree": 3, "disagree": 0}, "on_each_pair's_order": {"agree": 2, "disagree": 0, "too_close_to_tell": 1}, "mean_difference": -0.167, "mean_absolute_difference_as_percent_of_the_mean_size": 1.4, "mean_absolute_difference_in_changes_between_members_as_percent_of_their_mean_size": 13.8}, "LDA against r²SCAN+rVV10": {"on_each_member's_sign": {"agree": 3, "disagree": 0}, "on_each_pair's_order": {"agree": 2, "disagree": 0, "too_close_to_tell": 1}, "mean_difference": -3.67, "mean_absolute_difference_as_percent_of_the_mean_size": 13.8, "mean_absolute_difference_in_changes_between_members_as_percent_of_their_mean_size": 39.7}, "HSE06 against r²SCAN+rVV10": {"on_each_member's_sign": {"agree": 3, "disagree": 0}, "on_each_pair's_order": {"agree": 2, "disagree": 0, "too_close_to_tell": 1}, "mean_difference": -0.267, "mean_absolute_difference_as_percent_of_the_mean_size": 1.8, "mean_absolute_difference_in_changes_between_members_as_percent_of_their_mean_size": 22.4}}}, {"quantity": "the polarisation that reverses by the tetragonal structure, in μC/cm²", "methods_and_checks": ["DFT, from structures that the learned potential PET-MAD proposed. Each semilocal functional has its own relaxations, and any other method is a single point on those of r²SCAN+rVV10. The nearest checks against measurements follow, for r²SCAN+rVV10. The polarisation by the tetragonal route, against spontaneous ones inferred from Y-doped HfO2 films: 12% off on 3 values (mark 20%). This met our marks. That polarisation, against √3 times the remanent one of (111) HfO2 films with Ce, Y or Zr: 2.1 times as large on 5 values (mark 20%); the changes are 46% off; 2 of 2 go the right way. This missed our marks. A remanent value counts only the part of a film that is polar and switches."], "members": [{"member": "Gd", "r²SCAN+rVV10": 47.8, "r²SCAN": 46.0, "PBEsol": 48.6, "LDA": 50.0}, {"member": "Ga", "r²SCAN+rVV10": 42.0, "r²SCAN": 40.6, "PBEsol": 43.6, "LDA": 43.9}, {"member": "Sc", "r²SCAN+rVV10": 49.2, "r²SCAN": 47.4, "PBEsol": 49.9, "LDA": 51.5}], "agreement": {"margin": 0.3, "all methods": {"on_each_member's_sign": {"agree": 3, "disagree": 0}, "on_each_pair's_order": {"agree": 3, "disagree": 0}}, "r²SCAN against r²SCAN+rVV10": {"on_each_member's_sign": {"agree": 3, "disagree": 0}, "on_each_pair's_order": {"agree": 3, "disagree": 0}, "mean_difference": -1.67, "mean_absolute_difference_as_percent_of_the_mean_size": 3.6, "mean_absolute_difference_in_changes_between_members_as_percent_of_their_mean_size": 5.6}, "PBEsol against r²SCAN+rVV10": {"on_each_member's_sign": {"agree": 3, "disagree": 0}, "on_each_pair's_order": {"agree": 3, "disagree": 0}, "mean_difference": 1.03, "mean_absolute_difference_as_percent_of_the_mean_size": 2.2, "mean_absolute_difference_in_changes_between_members_as_percent_of_their_mean_size": 12.5}, "LDA against r²SCAN+rVV10": {"on_each_member's_sign": {"agree": 3, "disagree": 0}, "on_each_pair's_order": {"agree": 3, "disagree": 0}, "mean_difference": 2.13, "mean_absolute_difference_as_percent_of_the_mean_size": 4.6, "mean_absolute_difference_in_changes_between_members_as_percent_of_their_mean_size": 5.6}}}, {"quantity": "the polarisation that reverses across the cation planes, in μC/cm²", "methods_and_checks": ["DFT, from structures that the learned potential PET-MAD proposed. Each semilocal functional has its own relaxations, and any other method is a single point on those of r²SCAN+rVV10. The nearest checks against measurements follow, for r²SCAN+rVV10. The polarisation by the tetragonal route, against spontaneous ones inferred from Y-doped HfO2 films: 12% off on 3 values (mark 20%). This met our marks. That polarisation, against √3 times the remanent one of (111) HfO2 films with Ce, Y or Zr: 2.1 times as large on 5 values (mark 20%); the changes are 46% off; 2 of 2 go the right way. This missed our marks. A remanent value counts only the part of a film that is polar and switches."], "members": [{"member": "Gd", "r²SCAN+rVV10": 66.4, "r²SCAN": 67.7, "PBEsol": 66.3, "LDA": 66.6}, {"member": "Ga", "r²SCAN+rVV10": 68.0, "r²SCAN": 69.2, "PBEsol": 67.5, "LDA": 67.9}, {"member": "Sc", "r²SCAN+rVV10": 66.3, "r²SCAN": 67.5, "PBEsol": 66.1, "LDA": 66.3}], "agreement": {"margin": 0.3, "all methods": {"on_each_member's_sign": {"agree": 3, "disagree": 0}, "on_each_pair's_order": {"agree": 2, "disagree": 0, "too_close_to_tell": 1}}, "r²SCAN against r²SCAN+rVV10": {"on_each_member's_sign": {"agree": 3, "disagree": 0}, "on_each_pair's_order": {"agree": 2, "disagree": 0, "too_close_to_tell": 1}, "mean_difference": 1.23, "mean_absolute_difference_as_percent_of_the_mean_size": 1.8, "mean_absolute_difference_in_changes_between_members_as_percent_of_their_mean_size": 5.9}, "PBEsol against r²SCAN+rVV10": {"on_each_member's_sign": {"agree": 3, "disagree": 0}, "on_each_pair's_order": {"agree": 2, "disagree": 0, "too_close_to_tell": 1}, "mean_difference": -0.267, "mean_absolute_difference_as_percent_of_the_mean_size": 0.4, "mean_absolute_difference_in_changes_between_members_as_percent_of_their_mean_size": 23.5}, "LDA against r²SCAN+rVV10": {"on_each_member's_sign": {"agree": 3, "disagree": 0}, "on_each_pair's_order": {"agree": 2, "disagree": 0, "too_close_to_tell": 1}, "mean_difference": 0.0333, "mean_absolute_difference_as_percent_of_the_mean_size": 0.1, "mean_absolute_difference_in_changes_between_members_as_percent_of_their_mean_size": 17.6}}}]}